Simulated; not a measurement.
{"formula": "Mo2Cr", "space_group": "P-3m1", "property": "optical response and colour of a metal", "method": {"name": "r²SCAN", "program": "dft", "known_error": "In our tests on 21 metals, its reflectance near 633 nm missed the measured one by 4 percentage points in the median, but by 19 to 28 in copper, TiN and AuAl₂, and in an earlier test by 38 in VN."}, "notes": ["The spectrum is that of independent particles, without local fields or spin–orbit coupling. The free electrons' damping isn't calculated, but taken as 0.1 eV. The transitions between bands are smeared by 0.1 eV, and their lifetimes, which would smooth peaks and dips, are left out.", "A reflectance is a flat surface's at normal incidence, and the colour is that of its mirror reflection in daylight. They and ε are means over polarisations. The film is free-standing and has that mean ε, and the sunlight is AM1.5G. The sphere is far smaller than the wavelength, and a value for a range is a mean over photon energy. The dip is the lowest clear local minimum from 390 to 750 nm, and its place is only rough.", "These are the figures of the magnetic order that is given, and can change much with that order. The plasma energy and colour can be far off if the moments are false.", "The lowest plasmon is taken as the first energy at which ε₁ rises through zero with an ε₂ under 2, or under 5 if that zero is sharp. The strongest peak of energy loss can lie far higher. Over 8 eV ε₁ often grazes zero, so the plasmon can be many eV wide, and another zero could have counted. Its energy hasn't been tested against measurement.", "The remaining notes are on the crystal's structure and ground state.", "r²SCAN puts the magnetic metals Cr, Fe and Co too low in energy beside many of their compounds, so one that has been made can seem unstable, most of all where that element is among its competing phases.", "r²SCAN can give a metal moments that are too large, or that the real one lacks, and can choose the wrong order."], "structure": {"cell": {"a": 4.382, "c": 2.668}, "sites": [["Mo", "2d", "1/3", "2/3", 0.3431], ["Cr", "1a", 0, 0, 0]], "relaxed_in": "r²SCAN", "starting_structure": "a calculated one from the Alexandria database"}, "values": {"unscreened_plasma_energy_of_free_electrons_eV": 5.05, "least_unscreened_plasma_energy_over_polarisations_eV": 4.93, "polarisation_of_plasmon_and_onset": "none, as they are those of the mean ε", "lowest_plasmon_eV": 10.72, "interband_onset_eV": null, "reflectance_percent": {"450 nm": 59, "550 nm": 62, "633 nm": 68, "650 nm": 68}, "permittivity_at_633_nm": {"ε1": -3.2, "ε2": 49}, "dip_in_reflectance": {"wavelength_nm": 390, "reflectance_percent": 57}, "interband_ε2": {"0.5 eV": 17, "0.75 eV": 15, "1 eV": 33, "1.25 eV": 49, "1.5 eV": 48, "2 eV": 45, "3 eV": 26, "5 eV": 16}, "plasmonic_quality_−ε1/ε2_at_633_nm": 0.07, "colour_CIELAB": {"L*": 83, "a*": 3, "b*": 4, "C*": 5}, "sunlight_absorbed_by_an_opaque_piece_percent": 37, "daylight_through_a_10_nm_film_percent": 11, "width_of_hyperbolic_range_eV": 0.0, "absorption_of_a_small_sphere_in_water_um2_per_um3": {"400 to 700 nm": 8.2, "700 to 1350 nm": 2.1}, "mean_interband_ε2_from_800_to_2500_nm": 33}, "ground_state": {"method": "r²SCAN", "program": "dft", "energy_above_hull_meV_per_atom": 106, "magnetic_order": "antiferromagnetic"}, "notes_on_the_results": {"notes": ["The free electrons' plasma energy is 5.05 eV (4.9 across c and 5.3 along c). The mean ε₁ first rises through zero at 0.70 eV, but with an ε₂ of 21 that is too damped to count as a plasmon. The lowest zero that is sharp, or has little loss, is the plasmon at 10.72 eV.", "Up to 8 eV, the mean ε₂ of the transitions between bands has a local peak of 54 at 1.8 eV. It is already over 1 at 0.3 eV, the lowest energy that is looked at, so no onset is given. A clear window, in which it stays under 1 just above the plasmon, is looked for only where the plasmon lies under 5 eV.", "At 633 nm, depending on the polarisation, it reflects 69% across c and 66% along c, a contrast of 2 points by the unrounded values.", "The absorption of a small sphere of it in water has no strong, clear peak between 0.5 and 5 eV, but rises to 26 μm² per μm³ by 5 eV. The sphere's plasmon needs ε₁ near −3.5 and a small ε₂.", "From 2.73 eV to 3.61 eV, ε₁ is negative for one polarisation and positive for another, and that is the widest of several such stretches. But to count as hyperbolic it has to be larger in size than ε₂ in both, and no such range is 0.05 eV wide. Within that stretch it comes nearest at 3.39 eV, where ε is −2.1 + 27i across c and 2.4 + 28i along c."]}, "run_times": {"this_property": ["r²SCAN single point with independent-particle optics (6 atoms, 972 k-points, 101 bands, k·p interpolation between the k-points, spin-polarised): 3.1 min on 4 vCPUs (Intel Xeon)."]}}